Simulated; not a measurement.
{"formula": "Sr7Ru6O21", "space_group": "R3", "property": "lattice thermal conductivity", "of": {"temperature_K": 600}, "method": {"name": "the phonons' Boltzmann equation by relaxation times, with three-phonon and isotope scattering but none by electrons or spins, and wave-like tunnelling between branches, on forces from r²SCAN", "program": "The DFT code and phono3py 4.13, with our own scripts for the force constants", "known_error": "In our tests near 300 K, some in PBEsol, crystals that were too anharmonic for this method or had imaginary modes came out at 0.3 to 4 times the measured value."}, "notes": ["The crystal is taken as perfectly ordered, and any mixing of its elements on one kind of site, as in a solid solution, would usually lower the conductivity, and greatly if their masses differ widely.", "An element's sites are numbered in the order in which the structure lists them.", "The supercells' electrons are smeared by 0.2 eV, which weakens any anomaly that comes from the Fermi surface.", "Wavevectors q are in the reciprocal axes of the conventional cell.", "The remaining notes are on the crystal's structure and ground state.", "Without a U, r²SCAN can turn an insulating oxide or halide with moments into a metal.", "r²SCAN can give a metal moments that are too large, or that the real one lacks, and can choose the wrong order."], "caution": "Some of these results are doubtful; see the notes after them.", "values": {"conductivity_W_per_m_K": null}, "structure": {"cell": {"a": 5.566, "c": 47.293}, "sites": [["Sr", "3a", 0, 0, 0], ["Sr", "3a", 0, 0, 0.0852], ["Sr", "3a", 0, 0, 0.2323], ["Sr", "3a", 0, 0, 0.468], ["Sr", "3a", 0, 0, 0.6156], ["Sr", "3a", 0, 0, 0.7021], ["Sr", "3a", 0, 0, 0.8503], ["Ru", "3a", 0, 0, 0.1601], ["Ru", "3a", 0, 0, 0.3055], ["Ru", "3a", 0, 0, 0.3956], ["Ru", "3a", 0, 0, 0.5405], ["Ru", "3a", 0, 0, 0.7788], ["Ru", "3a", 0, 0, 0.9222], ["O", "9b", 0.0034, 0.5333, 0.991], ["O", "9b", 0.004, 0.4616, 0.6107], ["O", "9b", 0.0035, 0.5483, 0.4705], ["O", "9b", 0.1215, 0.3348, 0.1841], ["O", "9b", 0.1241, 0.7883, 0.5641], ["O", "9b", 0.128, 0.3361, 0.4234], ["O", "9b", 0.1371, 0.8003, 0.0431]], "relaxed_in": "r²SCAN", "starting_structure": "a guess, made by putting other elements into another crystal's structure, and relaxing or resizing it with learned potentials"}, "ground_state": {"method": "r²SCAN", "program": "dft", "energy_above_hull_meV_per_atom": 4, "magnetic_order": "ferrimagnetic"}, "notes_on_the_results": {"notes": ["The conductivity isn't settled, since the fitted force constants give imaginary phonons, among them one of 19i cm⁻¹ at q = (0, 1/2, 1) (in the Brillouin zone of R3), with 64% of its kinetic energy on O (12% on O5 and 11% on O2) and 33% on Sr (10% on Sr1), so the crystal may be unstable at 0 K in this method, though the error from the fit or the k-points can be as large in a soft mode.", "With the imaginary modes simply left out, phono3py gives 0.94 W/(m K) at 600 K, as a mean over directions, with principal values from 0.84 to 0.99. That is by relaxation times and tunnelling, and without four-phonon scattering. It may be far off, and counts as no value. In our test in DFT, five real crystals with modes of up to 110i cm⁻¹ came out at 0.3 to 1.9 times their measured conductivities.", "The forces are those of the ferrimagnetic state that was calculated, at 0 K. Heat that the spins carry is left out, and so is their scattering of phonons. That scattering would lower the lattice's part, above all where the spins are disordered. In r²SCAN the crystal has no gap, or one of under 0.1 eV. Heat that electrons carry, which is most of a good metal's, is left out, and so is their scattering of phonons. In our test, InAs, InSb and black phosphorus, whose calculated gaps are under 0.1 eV, came within 13% of their measured conductivities. Cu, TiC and θ-TaN came within 15% of the lattice's part in published calculations that have that scattering, but W was 4 times as high. Al was about 2 to 3.5 times as high as published even without it. TiN, HfN, TaC and NbC, which were checked for their high values, were 4 to 9 times as high as published lattice parts.", "Its harmonic spectrum, by frozen waves, leaves it unsettled whether any mode is imaginary. The lowest came out at 12i cm⁻¹ at q = (0, 1/2, 1).", "The remaining notes are on the crystal's structure and ground state.", "The crystal's structure is within 0.1 Å of space group R32.", "The crystal's relaxation began in space group R-3 with 34 atoms in the primitive cell, and didn't keep that symmetry.", "The ground state leaves out spin–orbit coupling, which is strong on Ru, and can change or remove the moments, and with them the order and any gap."]}, "run_times": {"this_property": ["Drawing of randomly displaced supercells: 5 s on 4 vCPUs (AMD EPYC).", "r²SCAN single point, 96 runs (spin-polarised): from 1.9 min (102 atoms, 18 k-points) to 13 min (170 atoms, 36 k-points) on 16 vCPUs (AMD EPYC), summing to 7.0 h.", "phono3py, harmonic phonons, after a fit of force constants to given forces (34 atoms, 147 q-points): 23 min on 16 vCPUs (AMD EPYC).", "phono3py, phonon Boltzmann transport by relaxation times with three-phonon scattering, after a fit of force constants to given forces (34 atoms, 147 q-points): 29 min on 16 vCPUs (AMD EPYC).", "Together these used 126 vCPU-hours."]}}